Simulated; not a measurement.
{"formula": "YMgCo2Ge2", "space_group": "P-3m1", "property": "magnetic moments under pressure", "method": {"name": "r²SCAN, from cells of slightly less and more volume with the shape and atoms relaxed, at 0 K", "program": "dft", "known_error": "In our tests of r²SCAN on three strongly magnetic metals, the net moment's fall with pressure was within 12% of the measured one in two of them, but three times too small in YFe₂, and in 29 crystals whose d ln m/d ln V was 1 or more, another meta-GGA found no magnetic order in half, and typically differed by a factor of two in the rest."}, "notes": ["The remaining notes are on the crystal's structure and ground state.", "r²SCAN puts the magnetic metals Cr, Fe and Co too low in energy beside many of their compounds, so one that has been made can seem unstable, most of all where that element is among its competing phases.", "r²SCAN can give a metal moments that are too large, or that the real one lacks, and can choose the wrong order."], "caution": "The crystal's structure or ground state is in some doubt; see the notes after the results.", "values": {"log_moment_slope_with_log_volume": 2.35, "hydrostatic_bulk_modulus_GPa": 102}, "structure": {"cell": {"a": 4.115, "c": 6.643}, "sites": [["Y", "1a", 0, 0, 0], ["Mg", "1b", 0, 0, 0.5], ["Co", "2d", "1/3", "2/3", 0.3487], ["Ge", "2d", "1/3", "2/3", 0.7204]], "relaxed_in": "r²SCAN", "starting_structure": "a calculated one from the Alexandria database"}, "ground_state": {"method": "r²SCAN", "program": "dft", "energy_above_hull_meV_per_atom": 75, "magnetic_order": "ferromagnetic", "kind_of_order_is_decided_in_this_method": false}, "notes_on_the_results": {"notes": ["With 2% less and more volume (steps of 0.02 in ln V), and the shape and atoms relaxed, in the same magnetic order, the pressure changes by +2.15 and −1.93 GPa, which is a bulk modulus of 102 GPa. Each 1% of volume changes a by 0.29% and c by 0.43%.", "The integral of the spin density's size, which is 0.40 μB per atom, changes by −4.54% when squeezed and by +4.87% when stretched, so d ln m/d ln V is 2.35. The net moment changes by −0.077 and +0.086 μB per formula unit.", "The remaining notes are on the crystal's structure and ground state.", "The magnetic order is undecided, since the lowest states are too close to rank with confidence."]}, "run_times": {"this_property": ["r²SCAN relaxation in a fixed cell, 5 runs (6 atoms, 1,125 k-points, spin-polarised): from 12 s (1 step) to 29 s (3 steps) on 16 vCPUs (AMD EPYC), summing to 1.7 min."]}}